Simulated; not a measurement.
{"formula": "Y2GaSe", "space_group": "Cmcm", "property": "Bader charges", "method": {"name": "r²SCAN, with Bader's analysis of the density", "program": "our DFT code", "known_error": "In our tests on over 100 crystals, our DFT code's and VASP's mean charges of an element differed by 0.01 e in the median, and by about 0.3 e at most, in perchlorates, where our DFT code's match a calculation with all the electrons."}, "notes": ["Sites are numbered by element in the order of the structure's list, and are given only where an element's atoms differ by 0.05 e or more.", "A Bader charge is not an oxidation state: in a salt it's usually smaller, and in an alloy it also counts how the atoms share the space.", "Our own script averages the atoms' charges, and gives any maximum of the density on a bond between two like atoms of a non-metal or metalloid to those atoms.", "Electrons between the atoms, as in an electride, count as an atom's unless the density has a maximum there."], "structure": {"cell": {"a": 4.238, "b": 22.294, "c": 4.04}, "sites": [["Y", "4c", 0, 0.0654, 0.25], ["Y", "4c", 0, 0.3224, 0.25], ["Ga", "4c", 0, 0.461, 0.25], ["Se", "4c", 0, 0.1926, 0.25]], "relaxed_in": "r²SCAN", "starting_structure": "a calculated one from the Alexandria database"}, "values": {"mean_charges_e": {"Y": 1.61, "Ga": -1.61, "Se": -1.61}, "charges_of_unlike_sites_e": {"Y1": 1.55, "Y2": 1.68}, "mean_basin_volumes_Å3": {"Y": 17.1, "Ga": 29.2, "Se": 32.2}}, "ground_state": {"method": "r²SCAN", "program": "our DFT code", "energy_above_hull_meV_per_atom": 0, "magnetic_order": "none"}, "run_times": {"this_property": ["Our DFT code, r²SCAN single point with Bader charges (8 atoms, 480 k-points): 29 s on 4 vCPUs (AMD EPYC)."]}}